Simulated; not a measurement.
{"formula": "C10H10Cl5FeN2", "space_group": "Ama2", "property": "refractive index and optical absorption", "method": {"name": "r²SCAN+rVV10 by independent particles, moved to HSE06's gap, without excitons, local fields, phonons or spin–orbit coupling", "program": "dft", "known_error": "We have no test on magnets, and in our tests on 54 other crystals with direct gaps over 1.2 eV, it missed the refractive index measured below the gap by 3% on average."}, "notes": ["In a magnet one shift for all transitions is crude, and those within an ion's own shell, which colour many such crystals, are missing.", "The onsets share the error of HSE06's gap. In our tests on 44 magnetic insulators of 3d metals, HSE06 missed the measured gap, mostly an edge of absorption, by 0.7 eV on average, and was usually too wide.", "Coordinates of k are in the reciprocal axes of the conventional cell.", "The remaining notes are on the crystal's structure and ground state.", "Without a U, the gap in r²SCAN+rVV10 of a compound with moments on an open d shell can be several times too narrow.", "r²SCAN+rVV10 can choose the wrong magnetic order, or give one to a crystal that really has none."], "values": {"refractive_index_at_long_wavelengths": 1.87, "electronic_permittivity": 3.5, "refractive_index_at_589_nm": 1.95, "refractive_index_at_589_nm_by_polarisation": {"along a": 2.04, "along b": 1.8, "along c": 1.99}, "birefringence_at_long_wavelengths": 0.202, "birefringence_at_589_nm": 0.24, "abbe_number": 13, "onset_of_direct_absorption_at_1_per_μm_eV": 2.99, "onset_above_band_gap_eV": 0.04, "onset_of_direct_absorption_at_10_per_μm_eV": 3.64, "direct_absorption_at_589_nm_per_μm": 0, "efficiency_of_an_ideal_solar_cell_0.5_μm_thick_by_direct_absorption_percent": 3.6}, "structure": {"cell": {"a": 16.69, "b": 11.272, "c": 7.288}, "sites": [["N", "4b", 0.25, 0.0817, 0], ["N", "4b", 0.25, 0.3676, 0.1558], ["H", "4b", 0.25, 0.0394, 0.1252], ["H", "4b", 0.25, 0.4098, 0.0305], ["H", "8c", 0.1199, 0.1885, 0.6998], ["H", "8c", 0.12, 0.2678, 0.4616], ["H", "8c", 0.1262, 0.0839, 0.9978], ["H", "8c", 0.1261, 0.3671, 0.1592], ["Fe", "4a", 0, 0, 0.3361], ["C", "4b", 0.25, 0.1977, 0.6701], ["C", "4b", 0.25, 0.2583, 0.4909], ["C", "8c", 0.178, 0.2868, 0.4028], ["C", "8c", 0.178, 0.1675, 0.7569], ["C", "8c", 0.1794, 0.109, 0.9225], ["C", "8c", 0.1794, 0.3417, 0.2342], ["Cl", "4a", 0, 0, 0.6449], ["Cl", "8c", 0.0079, 0.17, 0.1767], ["Cl", "8c", 0.1461, 0.4833, 0.8355]], "relaxed_in": "r²SCAN+rVV10", "starting_structure": "a measured one from the Crystallography Open Database"}, "ground_state": {"method": "r²SCAN+rVV10", "program": "dft", "energy_above_hull_meV_per_atom": 171, "magnetic_order": "antiferromagnetic"}, "notes_on_the_results": {"notes": ["Every transition is moved up by 1.12 eV, which makes the least direct gap 2.96 eV, as in HSE06. That is also its band gap, to within 0.02 eV.", "The transition across r²SCAN+rVV10's least direct gap, at the zone-boundary point k = (0.5, 0.5, 0.5), is forbidden or nearly so: its Kane energy 2|p|²/m is under 0.01 eV. The first transition at that point whose mean Kane energy is 1 eV or more lies 2.20 eV higher.", "Some polarisation reaches 1 per μm at 2.97 eV, and each has done so by 3.04 eV. But they don't all reach it at once until 3.37 eV. By axis, it is first reached at 3.04 eV along a, 2.97 eV along b and 2.98 eV along c.", "Up to 10 eV, the mean ε₂, smoothed by 0.1 eV, has 6 peaks, of which the lowest in energy and the most prominent are 2.6 at 3.8 eV, 4.8 at 5.1 eV, 2.4 at 6.1 eV and 2.5 at 6.8 eV.", "Sunlight (AM1.5G) offers 2.1 mA/cm² above the band gap of 2.95 eV, of which a film 500 nm thick on a mirror, with no reflection at its front, absorbs 1.5. With only the radiative loss of a perfect absorber with that gap, a film's efficiency would be 3.6%."]}, "run_times": {"this_property": ["HSE06 single point with band energies (56 atoms, 12 k-points, bands at 4 k-points, spin-polarised): 1.9 min on 32 vCPUs (Intel Xeon).", "r²SCAN+rVV10 single point with independent-particle optics (56 atoms, 64 k-points, 32-point k-mesh for the optics, 274 bands, k·p interpolation between the k-points, spin-polarised): 3.4 min on 16 vCPUs (Intel Xeon).", "r²SCAN+rVV10 single point with independent-particle optics (56 atoms, 64 k-points, 1 k-point for the optics, 86 empty bands, spin-polarised): 4.2 min on 16 vCPUs (Intel Xeon).", "Together these used 3.0 vCPU-hours."]}}